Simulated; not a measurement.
{"formula": "Mo2IrPt", "space_group": "Pmmm", "property": "orbital make-up of the electronic states", "method": {"name": "r²SCAN, with Löwdin's projections of the states", "program": "our DFT code", "known_error": "In our tests on 61 crystals, our DFT code and VASP agreed within 0.05 eV on a centre and 1 point on a share nine times in ten, but another choice of orbitals often changes a share by 10 to 60% of itself, and typically moves a centre by 0.1 eV, or by 0.3 for an early metal's d and 0.7 for a metal's p."}, "notes": ["Our DFT code projects the states on free atoms' orbitals, made orthogonal by Löwdin's method, and our own script averages over energy, so counts and shares are approximate.", "A shell's centre is the mean energy of the middle 80% of its filled states, over all its element's atoms, and its marks are the means around their 10% and 90% points. Its count includes its share of the bonds, so a formally empty shell has one too.", "Energies are from the Fermi level, and states are counted down to −12 eV, or −17 for Mo 4d. A shell may have gaps between its marks, so its centre is a mean and needn't be a level. Weight in a distant band can pull a mark far out, and the centre too.", "Densities of states are of both spins, and are converged to about 5%, except beside narrow peaks and in dips. Those at the Fermi level are averaged over about 0.1 eV, so beside a steep edge they take in its tail.", "The rest of the states lies in shells that aren't named, such as most elements' outer s, or in no orbital, as between the atoms. Most metals' empty p shells aren't projected on, so their neighbours' counts and shares take in part of that weight.", "These states are calculated without spin–orbit coupling, which would split Ir 5d and Pt 5d."], "values": {"filled_shells": {"Mo 4d": {"electrons_per_atom": 5.2, "centre_eV": -3.13, "lower_mark_eV": -6.2, "upper_mark_eV": -0.8}, "Ir 5d": {"electrons_per_atom": 7.8, "centre_eV": -3.8, "lower_mark_eV": -6.1, "upper_mark_eV": -1.4}, "Pt 5d": {"electrons_per_atom": 8.8, "centre_eV": -4.46, "lower_mark_eV": -6.4, "upper_mark_eV": -2.0}}, "states_at_the_fermi_level_per_eV_per_atom": 0.67, "mean_states_per_eV_per_atom_in_ranges_from_the_fermi_level": {"−1.5 to 0 eV": 0.7, "−0.3 to 0 eV": 0.48, "0 to 0.3 eV": 0.84, "0 to 1.5 eV": 0.92}, "shares_at_the_fermi_level_percent": {"Mo 4d": 65, "Ir 5d": 13, "Pt 5d": 13, "the rest": 10}, "states_at_the_fermi_level_per_eV_per_atom_of_its_element": {"Mo 4d": 0.87, "Ir 5d": 0.36, "Pt 5d": 0.34}}, "structure": {"cell": {"a": 2.73, "b": 4.005, "c": 5.473}, "sites": [["Mo", "2q", 0, 0, 0.239], ["Ir", "1f", 0.5, 0.5, 0], ["Pt", "1h", 0.5, 0.5, 0.5]], "relaxed_in": "r²SCAN", "starting_structure": "a calculated one from the Alexandria database"}, "ground_state": {"method": "r²SCAN", "program": "our DFT code", "energy_above_hull_meV_per_atom": 29, "magnetic_order": "none"}, "notes_on_the_results": {"notes": ["Within 1.5 eV of the Fermi level the density of states, per eV and atom and averaged over about 0.1 eV, is highest (1.07) at +1.25 eV. Within 1.5 eV of the Fermi level it is lowest (0.38) at −0.30 eV."]}, "run_times": {"this_property": ["Our DFT code, r²SCAN single point with density of states (4 atoms, 819 k-points, 4,608-point k-mesh for the density of states): 25 s on 4 vCPUs (AMD EPYC)."]}}